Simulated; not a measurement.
{"formula": "TiRh2P12", "space_group": "C2/c", "property": "relaxed structure and formation energy", "method": {"name": "r²SCAN", "program": "dft", "known_error": "On compounds other than oxides and halides in our tests, it missed measured formation enthalpies by 0.06 eV per atom and volumes by 1.6% on average. Its competing phases and elements may have used any of our builds. Put on one zero, their energies agreed within 0.13 meV per atom in nine of ten, but about one magnetic run in fifty ended in another state."}, "notes": ["A learned potential took the relaxation's first steps, and DFT finished it. No distortion of lower symmetry was looked for, except any that an order of spins or orbitals brings, so the crystal may be unstable against one.", "The hull is built from a list of measured and predicted phases of these elements, in the same method. Most of those were relaxed by a learned potential and then loosely by DFT, which in a few left the potential's cell as it was.", "In our tests the cohesive energies of 22 transition metals missed by 0.4 eV per atom on average, and a compound carries its elements' errors in proportion.", "The states at the Fermi level are averaged over about 0.1 eV.", "A label such as P1 counts that element's sites, in the structure's order.", "The formation energy is relative to ω-Ti (lower in r²SCAN than its usual form), fcc Rh and black P (measured enthalpies usually start from red P or else from white P, which lies higher).", "Our list of phases has no other structure of this formula, so none was compared.", "r²SCAN can give a metal moments that are too large, or that the real one lacks, and can choose the wrong order."], "structure": {"cell": {"a": 16.895, "b": 5.794, "c": 10.923, "beta": 117.64}, "sites": [["Ti", "4e", 0, 0.1969, 0.25], ["Rh", "8f", 0.1696, 0.3212, 0.0522], ["P", "8f", 0.0228, 0.4593, 0.9209], ["P", "8f", 0.0647, 0.1444, 0.6721], ["P", "8f", 0.1118, 0.0587, 0.5076], ["P", "8f", 0.1518, 0.333, 0.2532], ["P", "8f", 0.1808, 0.3167, 0.8448], ["P", "8f", 0.2265, 0.3004, 0.5756]], "relaxed_in": "r²SCAN", "before_relaxation": {"source": "a guess, made by putting other elements into another crystal's structure, and relaxing or resizing it with learned potentials", "space_group": "C2/c", "cell": {"a": 16.879, "b": 5.804, "c": 10.901, "beta": 117.38}, "sites": [["Ti", "4e", 0, 0.195, 0.25], ["Rh", "8f", 0.1685, 0.3234, 0.0523], ["P", "8f", 0.0226, 0.4587, 0.9218], ["P", "8f", 0.0659, 0.1452, 0.672], ["P", "8f", 0.1121, 0.0582, 0.5091], ["P", "8f", 0.152, 0.3343, 0.2536], ["P", "8f", 0.1814, 0.3134, 0.8456], ["P", "8f", 0.2267, 0.3008, 0.5758]]}}, "values": {"formation_energy_eV_per_atom": -0.508, "energy_above_hull_meV_per_atom": 30, "cohesive_energy_eV_per_atom": 4.25, "band_gap_eV": 0.0, "states_at_fermi_level_per_eV_per_atom": 0.15, "unenhanced_sommerfeld_coefficient_mJ_per_K2_per_mol_of_atoms": 0.35, "density_g_per_cm3": 4.39, "volume_Å3_per_atom": 15.79, "magnetic_order": "ferromagnetic", "kind_of_order_is_decided_in_this_method": true, "net_moment_μB_per_formula_unit": 0.41, "dimensions_of_bonding": 3, "is_polar": false, "nearest_neighbours_Å": {"P–P": 2.18, "Rh–P": 2.35, "Ti–P": 2.59}, "neighbours": {"Ti": "8 P at 2.59 to 2.68 Å [TiP₈ square antiprism]", "Rh": "6 P at 2.35 to 2.38 Å [RhP₆ octahedron, angles 84 to 98°]", "P1, P3 and P4": "2 P at 2.18 to 2.33 Å, 1 Rh at 2.35 to 2.37 Å and 1 Ti at 2.63 to 2.68 Å", "P2": "3 P (1 at 2.23, 1 at 2.27 and 1 at 2.33 Å) and 1 Ti at 2.59 Å", "P5": "2 P at 2.21 and 2.23 Å and 2 Rh at 2.36 and 2.38 Å", "P6": "3 P (1 at 2.18 and 2 at 2.22 Å) and 1 Rh at 2.36 Å"}, "shortest_distances_of_other_pairs_Å": {"Rh–Rh": 3.5}, "lowest_mixture_of_other_formulas": [{"formula": "RhP3", "space_group": "Im-3", "share_of_atoms": 0.533, "formation_energy_eV_per_atom": -0.667, "structure_is_from": "the Materials Project"}, {"formula": "P", "space_group": "P2/c", "share_of_atoms": 0.267, "formation_energy_eV_per_atom": -0.02, "lies_below_the_elements_reference": true}, {"formula": "TiP2", "space_group": "Pnma", "share_of_atoms": 0.2, "formation_energy_eV_per_atom": -0.884, "structure_is_from": "the Materials Project"}], "energy_above_that_mixture_meV_per_atom": 30}, "notes_on_the_results": {"notes": ["Through its 8 P, Ti shares corners with 6 Rh. Through its 6 P, Rh shares an edge with 1 Rh, and corners with 3 Ti.", "The relaxed crystal is itself among the listed phases, one built by analogy with a form of TiMn₂P₁₂."]}, "run_times": {"relaxation_and_ground_state": ["The learned potential PET-MAD, first guess at the structure, which DFT may not use (30 atoms): 14 s on 4 vCPUs (AMD EPYC).", "r²SCAN single point, 19 runs: from 6 s (30 atoms, 72 k-points, light settings) to 6.4 min (120 atoms, 60 k-points, spin-polarised) on 16 vCPUs (AMD EPYC), summing to 18 min.", "r²SCAN relaxation (30 atoms, 108 k-points, spin-polarised, 6 steps): 57 s on 16 vCPUs (AMD EPYC).", "r²SCAN single point (30 atoms, 72 k-points, spin-polarised, light settings): 70 s on 16 vCPUs (AMD EPYC).", "r²SCAN single point with band energies (30 atoms, 240 k-points, bands at 156 k-points, spin-polarised): 1.7 min on 16 vCPUs (AMD EPYC).", "Together these used 5.9 vCPU-hours."]}}